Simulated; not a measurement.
{"formula": "NbCo5Al4", "space_group": "P4/mmm", "property": "orbital make-up of the electronic states", "method": {"name": "r²SCAN, with Löwdin's projections of the states", "program": "our DFT code", "known_error": "In our tests on 61 crystals, our DFT code and VASP agreed within 0.05 eV on a centre and 1 point on a share nine times in ten, but another choice of orbitals often changes a share by 10 to 60% of itself, and typically moves a centre by 0.1 eV, or by 0.3 for an early metal's d and 0.7 for a metal's p."}, "notes": ["Our DFT code projects the states on free atoms' orbitals, made orthogonal by Löwdin's method, and our own script averages over energy, so counts and shares are approximate.", "A shell's centre is the mean energy of the middle 80% of its filled states, over all its element's atoms, and its marks are the means around their 10% and 90% points. Its count includes its share of the bonds, so a formally empty shell has one too.", "Energies are from the Fermi level, and states are counted down to −12 eV, or −17 for Nb 4d and Al 3p. A shell may have gaps between its marks, so its centre is a mean and needn't be a level. Weight in a distant band can pull a mark far out, and the centre too.", "Densities of states are of both spins, and are converged to about 5%, except beside narrow peaks and in dips. Those at the Fermi level are averaged over about 0.1 eV, so beside a steep edge they take in its tail.", "The rest of the states lies in shells that aren't named, such as most elements' outer s, or in no orbital, as between the atoms. Most metals' empty p shells aren't projected on, so their neighbours' counts and shares take in part of that weight.", "The remaining notes are on the crystal's structure and ground state.", "r²SCAN puts the magnetic metals Cr, Fe and Co too low in energy beside many of their compounds, so one that has been made can seem unstable, most of all where that element is among its competing phases.", "r²SCAN can give a metal moments that are too large, or that the real one lacks, and can choose the wrong order."], "structure": {"cell": {"a": 2.821, "c": 15.091}, "sites": [["Nb", "1a", 0, 0, 0], ["Co", "1d", 0.5, 0.5, 0.5], ["Co", "2h", 0.5, 0.5, 0.1176], ["Co", "2h", 0.5, 0.5, 0.311], ["Al", "2g", 0, 0, 0.2144], ["Al", "2g", 0, 0, 0.405]], "relaxed_in": "r²SCAN", "starting_structure": "a calculated one from the Alexandria database"}, "values": {"filled_shells": {"Nb 4d": {"electrons_per_atom": 4.3, "centre_eV": -2.49, "lower_mark_eV": -4.5, "upper_mark_eV": -0.5}, "Co 3d": {"electrons_per_atom": 8.0, "centre_eV": -2.11, "lower_mark_eV": -4.0, "upper_mark_eV": -1.0}, "Al 3p": {"electrons_per_atom": 2.4, "centre_eV": -4.32, "lower_mark_eV": -8.1, "upper_mark_eV": -1.4}}, "states_at_the_fermi_level_per_eV_per_atom": 0.34, "mean_states_per_eV_per_atom_in_ranges_from_the_fermi_level": {"−1.5 to 0 eV": 1.08, "−0.3 to 0 eV": 0.34, "0 to 0.3 eV": 0.31, "0 to 1.5 eV": 0.53}, "shares_at_the_fermi_level_percent": {"Co 3d": 57, "Nb 4d": 22, "Al 3p": 12, "the rest": 9}, "states_at_the_fermi_level_per_eV_per_atom_of_its_element": {"Nb 4d": 0.75, "Co 3d": 0.38, "Al 3p": 0.1}}, "ground_state": {"method": "r²SCAN", "program": "our DFT code", "energy_above_hull_meV_per_atom": 61, "magnetic_order": "antiferromagnetic"}, "notes_on_the_results": {"notes": ["Within 1.5 eV of the Fermi level the density of states, per eV and atom and averaged over about 0.1 eV, is highest (2.47) at −1.35 eV. It stays above half of that from −2.18 to −0.93 eV, which reaches beyond those 1.5 eV. Within 1.5 eV of the Fermi level it is lowest (0.29) at +0.25 eV."]}, "run_times": {"this_property": ["Our DFT code, r²SCAN single point with density of states (20 atoms, 9×9×9 k-mesh, 17×17×17 k-mesh for the density of states, spin-polarised): 1.7 min on 16 vCPUs (AMD EPYC)."]}}